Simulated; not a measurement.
{"formula": "NaBaIrH6", "space_group": "F-43m", "property": "infrared spectrum", "method": {"name": "r²SCAN, from the harmonic vibrations at Γ and the Born charges", "program": "dft", "known_error": "In our tests of r²SCAN on 200 measured infrared and Raman lines of 41 crystals, half of the frequencies were within 1.6% and nine in ten within 7%, soft ones worst, but no intensity was compared with a measurement."}, "notes": ["By symmetry, the optical modes are A1 + E, seen in Raman spectra alone; 5T2, seen in both Raman and infrared spectra; and 2T1, seen in neither.", "Only a few kinds of bond are examined in naming a mode's motion, so it may also stretch others.", "The lines are at their harmonic, transverse frequencies. Stability away from Γ wasn't calculated. Intensities are areas, averaged over directions and for a mole of the formula as it's written. A relative one has the largest as 100, and is null where symmetry forbids the line. Only the main shares of the kinetic energy are given.", "The values leave out spin–orbit coupling.", "The remaining notes are on the crystal's structure and ground state.", "The gap in r²SCAN is typically 20 to 30% too narrow, by our tests.", "With spin–orbit coupling a gap in r²SCAN is usually too narrow, so it needn't be nearer the real one than the gap without."], "structure": {"cell": {"a": 7.789}, "sites": [["Na", "4a", 0, 0, 0], ["Ba", "4b", 0.5, 0.5, 0.5], ["Ir", "4c", 0.25, 0.25, 0.25], ["H", "24g", 0.0351, 0.25, 0.25]], "relaxed_in": "r²SCAN", "starting_structure": "a calculated one from the Materials Project"}, "values": {"infrared_active_lines": 5, "strongest_line_cm-1": 1667, "its_intensity_km_per_mol": 5511, "total_intensity_km_per_mol": 6144, "highest_polar_longitudinal_frequency_cm-1": 1734, "lines": [{"frequency_cm-1": 102, "symmetry": "T2", "relative_intensity": 7, "raman_active": true, "kinetic_energy": "Na 68%, Ir 25%"}, {"frequency_cm-1": 124, "symmetry": "T2", "relative_intensity": 0, "raman_active": true, "kinetic_energy": "Ba 54%, Na 26%, Ir 19%"}, {"frequency_cm-1": 389, "symmetry": "T1", "relative_intensity": null, "raman_active": false, "kinetic_energy": "H 100%", "motion": "turns IrH₆ groups"}, {"frequency_cm-1": 755, "symmetry": "T2", "relative_intensity": 4, "raman_active": true, "kinetic_energy": "H 99%", "motion": "bends IrH₆ groups"}, {"frequency_cm-1": 873, "symmetry": "T1", "relative_intensity": null, "raman_active": false, "kinetic_energy": "H 100%", "motion": "bends IrH₆ groups"}, {"frequency_cm-1": 939, "symmetry": "T2", "relative_intensity": 0, "raman_active": true, "kinetic_energy": "H 99%", "motion": "bends IrH₆ groups"}, {"frequency_cm-1": 1667, "symmetry": "T2", "relative_intensity": 100, "raman_active": true, "kinetic_energy": "H 99%", "motion": "stretches Ir–H antisymmetrically"}, {"frequency_cm-1": 2021, "symmetry": "E", "relative_intensity": null, "raman_active": true, "kinetic_energy": "H 100%", "motion": "stretches Ir–H antisymmetrically"}, {"frequency_cm-1": 2038, "symmetry": "A1", "relative_intensity": null, "raman_active": true, "kinetic_energy": "H 100%", "motion": "stretches Ir–H symmetrically"}]}, "ground_state": {"method": "r²SCAN", "program": "dft", "energy_above_hull_meV_per_atom": 0, "magnetic_order": "none"}, "notes_on_the_results": {"notes": ["The Born charges, as means over directions and each element's atoms, are 1.09 for Na, 2.32 for Ba, −1.63 for Ir and −0.30 for H. A line's dipole needn't follow from the mean Born charges, since their principal values run from −0.99 to 0.16 for H. A flat surface's strongest phonon polariton, at which the permittivity is −1, lies at 1719 cm⁻¹."]}, "run_times": {"this_property": ["r²SCAN DFPT Γ-point phonons, permittivity and Born charges with their ground state (9 atoms, 4×4×4 k-mesh, further k-points of its own for the field's response): 16 s on 4 vCPUs (AMD EPYC)."]}}